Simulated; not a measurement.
{"formula": "NiCo4VS8", "space_group": "R3m", "property": "vacancy", "of": {"defect": "Co vacancy", "site": ["Co", "3a", 0, 0, 0.2437], "charge": 0}, "method": {"name": "r²SCAN supercell, relaxed in a fixed cell", "program": "dft", "known_error": "In 25 pure metals the vacancy's energy was 0.3 eV from the measured one on average and up to 1.1 eV off, and five vacancies other than O's in compounds with a gap were 0.2 to 1.1 eV too low; no alloy or metallic compound was checked, and of magnetic compounds only two oxides, whose O vacancies were 0.3 and 0.9 eV too high."}, "notes": ["It is in an antiferromagnetic supercell of 112 atoms that repeats every 13.1 Å.", "In the compound the chemical potential of Co is at most its element's, and wherever it is lower, the vacancy costs less by as much.", "This functional tends to spread holes that may really be localised, with a distortion and a deep level, and no starting structure was made to localise a single one.", "Only the neutral defect was calculated, though in a crystal with a gap a charged one may cost less.", "An element's sites are numbered in the order in which the structure lists them.", "The remaining notes are on the crystal's structure and ground state.", "r²SCAN's large moments can open a gap in a chalcogenide or pnictide of Fe, Co or Ni that is really a metal, as FeSe is, though a real gap may also be over twice as wide.", "r²SCAN can choose the wrong magnetic order, or give one to a crystal that really has none."], "caution": "Some of these results are doubtful; see the notes after them.", "structure": {"cell": {"a": 6.792, "c": 15.789}, "sites": [["Ni", "3a", 0, 0, 0], ["Co", "3a", 0, 0, 0.2437], ["Co", "9b", 0.1697, 0.8303, 0.4551], ["V", "3a", 0, 0, 0.6521], ["S", "3a", 0, 0, 0.3834], ["S", "3a", 0, 0, 0.864], ["S", "9b", 0.1661, 0.8339, 0.7149], ["S", "9b", 0.1839, 0.8161, 0.2041]], "relaxed_in": "r²SCAN", "starting_structure": "a calculated one from the Alexandria database"}, "values": {"formation_energy_with_its_atom_put_in_its_element_eV": 1.77, "the_same_with_no_atom_moved_eV": 1.88, "element_as": "ferromagnetic fcc Co (space group Fm-3m, lower in r²SCAN than its usual form)", "change_of_net_moment_muB": null}, "ground_state": {"method": "r²SCAN", "program": "dft", "energy_above_hull_meV_per_atom": 29, "magnetic_order": "antiferromagnetic", "kind_of_order_is_decided_in_this_method": false}, "notes_on_the_results": {"notes": ["Of the sites that DFT relaxed, the cheapest is Co1.", "Relaxing moves the nearest atoms: 4 S by 0.03 Å outwards on average.", "It has a net moment of 1.49 μB. This cell's electrons don't divide between the spins in whole numbers, as a lone defect's would, so its moment is unsure. The crystal's gap in r²SCAN is 0.15 eV, and the vacancy leaves 2.0 holes in the valence band or near it. Electrons or holes crowd the band of so small a cell, and an estimate of that, 0.09 eV, has been taken off the energy.", "A learned potential (PET-OMat) gave DFT its first guess, and found no other low minimum by pushing the atoms around this vacancy. Three further starting structures for DFT, on one of the sites, had a new bond between two of the vacancy's anions. Those gave no clearly lower form. Further sites were relaxed only with that potential, which puts Co2 and another Co2 higher, though it can misrank them.", "The remaining notes are on the crystal's structure and ground state.", "The magnetic order is undecided, since the states that were compared may fill their orbitals differently."]}, "run_times": {"this_property": ["The learned potential PET-OMat, relaxations of a supercell with a vacancy (111 atoms, 3 defect positions): 42 s on 16 vCPUs (Intel Xeon).", "r²SCAN relaxation in a fixed cell, 5 runs (6 k-points, spin-polarised): from 2.3 min (111 atoms, 5 steps) to 7.9 min (111 atoms, 12 steps) on 16 vCPUs (AMD EPYC), summing to 25 min.", "r²SCAN single point, 8 runs (spin-polarised): from 47 s (28 atoms, 108 k-points) to 6.2 min (111 atoms, 3×3×3 k-mesh) on 16 vCPUs, summing to 17 min.", "Together these used 11 vCPU-hours.", "Its runs, timed or not, include those on the perfect crystal, but not any shared ones behind its element's energy."]}}